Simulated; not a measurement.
{"formula": "Ag2NiCoF7", "space_group": "Imma", "property": "refractive index and optical absorption", "method": {"name": "r²SCAN+U by independent particles, moved to HSE06's gap, without excitons, local fields, phonons or spin–orbit coupling", "program": "dft", "known_error": "We have no test on magnets, and in our tests on 54 other crystals with direct gaps over 1.2 eV, it missed the refractive index measured below the gap by 3% on average."}, "notes": ["Those differ slightly, which adds to the error of any difference between the runs, and can by itself fail a check.", "HSE06 can hold up moments and open a false gap in a compound that is really a metal, as many with one d electron or a mixed valence are.", "The onsets share the error of HSE06's gap. In our tests on 44 magnetic insulators of 3d metals, HSE06 missed the measured gap, mostly an edge of absorption, by 0.7 eV on average, and was usually too wide.", "Coordinates of k are in the reciprocal axes of the conventional cell.", "The remaining notes are on the crystal's structure and ground state.", "In our tests on five chlorides and bromides, the gap in r²SCAN with a U was up to 1.5 eV too narrow. We have tested no fluoride, whose gap may be several eV too narrow.", "r²SCAN+U can choose the wrong magnetic order, or give one to a crystal that really has none."], "caution": "Some of these results are doubtful; see the notes after them.", "structure": {"cell": {"a": 7.311, "b": 10.306, "c": 7.546}, "sites": [["Ag", "4a", 0, 0, 0], ["Ag", "4c", 0.25, 0.25, 0.25], ["Ni", "4d", 0.25, 0.25, 0.75], ["Co", "4b", 0, 0, 0.5], ["F", "4e", 0, 0.25, 0.8502], ["F", "8h", 0, 0.0925, 0.2773], ["F", "16j", 0.194, 0.1158, 0.5674]], "relaxed_in": "r²SCAN+U (U = 2.4 eV on Ni and 2.3 eV on Co)", "starting_structure": "a guess, made by putting other elements into another crystal's structure, and relaxing or resizing it with learned potentials"}, "values": {"refractive_index_at_long_wavelengths": 1.86, "electronic_permittivity": 3.48, "refractive_index_at_589_nm": 2.03, "refractive_index_at_589_nm_by_polarisation": {"along a": 1.67, "along b": 1.84, "along c": 2.59}, "birefringence_at_long_wavelengths": 0.335, "birefringence_at_589_nm": 0.925, "abbe_number": null, "onset_of_direct_absorption_at_1_per_μm_eV": 1.98, "onset_above_band_gap_eV": 0.05, "onset_of_direct_absorption_at_10_per_μm_eV": 2.02, "direct_absorption_at_589_nm_per_μm": 35, "efficiency_of_an_ideal_solar_cell_0.5_μm_thick_by_direct_absorption_percent": 22.6}, "ground_state": {"method": "r²SCAN+U", "program": "dft", "energy_above_hull_meV_per_atom": 0, "magnetic_order": "ferrimagnetic"}, "notes_on_the_results": {"notes": ["Every transition is moved up by 1.40 eV, which makes the least direct gap 1.94 eV, as in HSE06. That is also its band gap, to within 0.02 eV.", "The transition across r²SCAN+U's least direct gap, at the zone-boundary point k = (0.5, 0, 0.5), is forbidden or nearly so: its Kane energy 2|p|²/m is under 0.01 eV. No transition at that point up to 3.0 eV higher has a mean Kane energy of 1 eV. But absorption is strong just above that gap, so the transition across the least direct gap doesn't describe the edge.", "The polarisations' onsets lie close together: their spread, from where one reaches 1 per μm to where all do, is 0.07 eV.", "Up to 9 eV, the mean ε₂, smoothed by 0.1 eV, has 5 peaks, of which the lowest in energy and the most prominent are 5.3 at 2.1 eV, 1.2 at 2.8 eV, 0.87 at 4.2 eV and 0.84 at 5.4 eV.", "Light of 589 nm lies above the direct gap, so the index there is the real part of a complex one, which we haven't tested and which can change fast with the wavelength. The mean index doesn't rise from 656 nm to 486, where it is 2.37 and 1.45, so it has no Abbe number.", "The mean indices, the absorption, its onsets and the efficiency are from n and k averaged over the three principal polarisations, whose permittivities are the eigenvalues of the complex tensor. The electronic permittivity is the mean of those eigenvalues in the static limit, and so needn't be the mean index squared. At 589 nm the three polarisations have indices of 1.67, 1.84 and 2.60, and coefficients 4πk/λ of 11, 0.70 and 91 per μm. Where the polarisations differ much, a real film or powder can be far from their mean, depending on its grains' size and orientation. Strong transitions at lower photon energies push at least one polarisation's ε₁ near or below zero there. Local fields and those transitions' lifetimes would move and weaken that resonance, so the values at this wavelength are only rough.", "Sunlight (AM1.5G) offers 16.2 mA/cm² above the band gap of 1.93 eV, of which a film 500 nm thick on a mirror, with no reflection at its front, absorbs 15.1. With only the radiative loss of a perfect absorber with that gap, a film's efficiency would be 22.6%. That is as uncertain as the absorption near the edge.", "The shift exceeds the gap that it corrects, so the strength of the absorption near the edge is uncertain. Where that absorption is strong, the index is uncertain too, even at long wavelengths. In a magnet one shift for all transitions is crude, and those within an ion's own shell, which colour many such crystals, are missing.", "The order of its spins splits polarisations that the given structure makes alike, so the spread of the onsets is unsure, and the birefringence may owe something to that order."]}, "run_times": {"this_property": ["HSE06 single point with band energies (22 atoms, 3×3×3 k-mesh, bands at 7 k-points, spin-polarised): 3.7 min on 16 vCPUs (Intel Xeon).", "PBEsol+U single point (22 atoms, 2×2×2 k-mesh, spin-polarised): 25 s on 4 vCPUs (Intel Xeon).", "PBEsol+U single point (22 atoms, 2×2×2 k-mesh, spin-polarised): 6 s on 16 vCPUs (Intel Xeon).", "PBEsol+U search for the lowest filling of the orbitals (22 atoms, 2×2×2 k-mesh, spin-polarised, light settings): 2.6 min on 4 vCPUs (Intel Xeon).", "HSE06 single point with band energies (22 atoms, 3×3×3 k-mesh, bands at 7 k-points, spin-polarised): 9.0 min on 16 vCPUs (Intel Xeon).", "r²SCAN+U single point with independent-particle optics, 2 runs (22 atoms, 5×5×5 k-mesh, spin-polarised): 89 s (1 k-point for the optics, 49 empty bands) and 14 min (83 empty bands, k·p interpolation between the k-points) on 16 vCPUs (Intel Xeon).", "Together these used 7.7 vCPU-hours."]}}